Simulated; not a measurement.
{"formula": "Ga2O3", "space_group": "C2/m", "property": "phonon-limited carrier mobility", "of": {"carriers": "holes"}, "method": {"name": "Iterated Boltzmann equation with all phonons and electron–phonon matrix elements in PBEsol at the structure given, dipoles and quadrupoles included, on bands that our own script fitted to HSE06's, without spin–orbit coupling", "program": "ABINIT 10.8.3, and our DFT code for HSE06's bands", "known_error": "It leaves out defects, dopants, polarons and two-phonon scattering, and our tests, in which ten mobilities came out 0.7 to 3.2 times those measured, had no carriers as slow as these."}, "notes": ["The conductivity mass is the harmonic mean over three axes.", "The permittivities are PBEsol's, with its gap widened by 1.88 eV, as much as HSE06 widens it between PBEsol's edges. 1/ε∞ − 1/ε₀, together with the polar phonons' energy, sets how strongly those of long wavelength scatter. The polar phonons that scatter most may lie below the highest. At shorter wavelengths the scattering keeps more of PBEsol's own screening.", "Values without an axis are means over directions.", "The remaining notes are on the crystal's structure and ground state.", "The gap in r²SCAN is typically 20 to 30% too narrow, by our tests."], "caution": "Some of these results are doubtful; see the notes after them.", "values": {"drift_mobility_300K_cm2_per_V_s": 2.2, "principal_drift_mobility_300K_cm2_per_V_s": [1.6, 1.7, 3.2], "weighted_mobility_300K_cm2_per_V_s": 52, "diffusion_coefficient_300K_cm2_per_s": 0.057, "momentum_relaxation_time_300K_fs": 5.7, "acoustic_branches_share_of_resistance_to_nearest_5_percent": null, "conductivity_mass_300K_in_electron_masses": 4.7, "principal_conductivity_mass_300K_in_electron_masses": [3.0, 6.1, 6.8], "density_of_states_mass_of_all_valleys_300K_in_electron_masses": 8.3, "effective_density_of_states_300K_1e19_per_cm3": 60, "modelled_seebeck_coefficient_at_1e18_per_cm3_300K_microvolt_per_K": 700, "modelled_highest_power_factor_300K_microwatt_per_cm_K2": 4.3, "electronic_permittivity": 3.6, "static_permittivity": 11.4, "highest_phonon_energy_meV": 98}, "structure": {"cell": {"a": 12.255, "b": 3.039, "c": 5.808, "beta": 103.81}, "sites": [["Ga", "4i", 0.0905, 0, 0.2948], ["Ga", "4i", 0.3413, 0, 0.1855], ["O", "4i", 0.1642, 0, 0.6092], ["O", "4i", 0.1733, 0, 0.0635], ["O", "4i", 0.4963, 0, 0.7562]], "relaxed_in": "r²SCAN", "starting_structure": "a measured one from the Crystallography Open Database"}, "measured": ["The measured static permittivity is 10.11, along a, by terahertz transmission, on a single crystal (Gopalan et al., arXiv:2010.03107, 2020). In this crystal's measurements, a, b and c should be those of about 12.21, 3.04 and 5.80 Å. They haven't been renamed to suit the calculated cell, which may name its axes otherwise, as may the papers.", "The measured static permittivity is 10.6, along b, by terahertz ellipsometry, on a single crystal (Gopalan et al., arXiv:2010.03107, 2020). In this crystal's measurements, a, b and c should be those of about 12.21, 3.04 and 5.80 Å. They haven't been renamed to suit the calculated cell, which may name its axes otherwise, as may the papers.", "The measured static permittivity is 12.4, along c, by terahertz ellipsometry, on a single crystal (Gopalan et al., arXiv:2010.03107, 2020). In this crystal's measurements, a, b and c should be those of about 12.21, 3.04 and 5.80 Å. They haven't been renamed to suit the calculated cell, which may name its axes otherwise, as may the papers.", "The measured electronic permittivity is 3.48, along a, by spectroscopic ellipsometry, on a single crystal (Sturm et al., arXiv:1507.05401, 2015). In this crystal's measurements, a, b and c should be those of about 12.21, 3.04 and 5.80 Å. They haven't been renamed to suit the calculated cell, which may name its axes otherwise, as may the papers.", "The measured electronic permittivity is 3.63, along b, by spectroscopic ellipsometry, on a single crystal (Sturm et al., arXiv:1507.05401, 2015). In this crystal's measurements, a, b and c should be those of about 12.21, 3.04 and 5.80 Å. They haven't been renamed to suit the calculated cell, which may name its axes otherwise, as may the papers.", "The measured electronic permittivity is 3.56, along c, at 0.75 eV, by spectroscopic ellipsometry, on a single crystal (Mock et al., arXiv:1704.06711, 2017). In this crystal's measurements, a, b and c should be those of about 12.21, 3.04 and 5.80 Å. They haven't been renamed to suit the calculated cell, which may name its axes otherwise, as may the papers.", "A static permittivity can change greatly with temperature where a phonon is soft."], "ground_state": {"method": "r²SCAN", "program": "our DFT code", "energy_above_hull_meV_per_atom": 0, "magnetic_order": "none"}, "notes_on_the_results": {"notes": ["Along at least one direction, the mobility isn't converged.", "At their thermal speed the carriers would travel less than 0.5 nm between collisions, so transport in bands, which the calculation assumes, doesn't hold.", "Of the holes, 67% lie in two valleys near k = (1, 0.11, −0.5) in the cell's reciprocal vectors and 33% in two valleys near k = (0, 0.11, 0) in the cell's reciprocal vectors (20 meV further from the gap). The valleys' places and number are PBEsol's. HSE06 can misplace one valley against another by 0.1 eV, which could change the mobility severalfold.", "The acoustic phonons (the three lowest branches) cause about 5% of the resistance, as found by a run with them alone, though its mesh may be too coarse for that to hold.", "The Seebeck coefficient and the power factor are from a model with these carriers alone, in which the conductivity is a power of the energy, fitted to the Boltzmann equation's solution. The power factor is the highest within the doping that the model covers, at about 5 × 10²⁰ per cm³. The model leaves out scattering by dopants, screening by their carriers, and phonon drag. In our tests on 19 samples of seven crystals, within the doping that it covers, the model gave 0.3 to 1.4 times the measured Seebeck coefficients, and typically 0.8 times. It gave 1.2 to 6 times four measured power factors. Whether a crystal with so wide a gap can be doped that far isn't calculated.", "With PBEsol's own bands (conductivity mass 5.5 mₑ) and electronic permittivity (4.2), the mobility would be about 0.69 times as high. With a third as many wavevectors for the carriers, the mobility is 14% higher, so a finer mesh would probably lower it further. That is for the mean. The coarser mesh gives principal values of 1.3, 1.9 and 4.2, so the mobility isn't converged in at least one direction. That coarser mesh, or one like it, gave the acoustic phonons' share and the values on PBEsol's own bands, which may be far off, so the share isn't among the values.", "The carriers' mesh leaves some of these values rough, and no run was made on a finer one, since it could outlast the time that a run is given here.", "The holes are so heavy that they may be trapped as polarons and hop. Their mobility would then be far lower than the one calculated."]}, "run_times": {"this_property": ["ABINIT, PBEsol search for band valleys with its ground state (10 atoms): 17 min on 32 vCPUs (Intel Xeon).", "ABINIT, PBEsol DFPT electron–phonon coupling with its ground state and iterative Boltzmann mobilities (10 atoms, 75-point q-mesh, k-meshes up to 16×16×6 near the band edge): 13 h on 60 vCPUs (AMD EPYC)."]}}